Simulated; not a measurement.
{"formula": "Sc2InAl", "space_group": "Cmmm", "property": "Bader charges", "method": {"name": "r²SCAN, with Bader's analysis of the density", "program": "our DFT code", "known_error": "In our tests on over 100 crystals, our DFT code's and VASP's mean charges of an element differed by 0.01 e in the median, and by about 0.3 e at most, in perchlorates, where our DFT code's match a calculation with all the electrons."}, "notes": ["A Bader charge is not an oxidation state: in a salt it's usually smaller, and in an alloy it also counts how the atoms share the space.", "Our own script averages the atoms' charges, and gives any maximum of the density on a bond between two like atoms of a non-metal or metalloid to those atoms.", "Electrons between the atoms, as in an electride, count as an atom's unless the density has a maximum there.", "The remaining notes are on the crystal's structure and ground state.", "r²SCAN can give a metal moments that are too large, or that the real one lacks, and can choose the wrong order."], "caution": "The crystal's structure or ground state is in some doubt; see the notes after the results.", "structure": {"cell": {"a": 6.21, "b": 8.56, "c": 3.136}, "sites": [["Sc", "4e", 0.25, 0.25, 0], ["In", "2c", 0.5, 0, 0.5], ["Al", "2d", 0, 0, 0.5]], "relaxed_in": "r²SCAN", "starting_structure": "a calculated one from the Alexandria database"}, "values": {"mean_charges_e": {"Sc": 1.25, "In": -1.38, "Al": -1.13}, "mean_basin_volumes_Å3": {"Sc": 13.3, "In": 29.9, "Al": 26.8}}, "ground_state": {"method": "r²SCAN", "program": "our DFT code", "energy_above_hull_meV_per_atom": 22, "magnetic_order": "antiferromagnetic", "kind_of_order_is_decided_in_this_method": false}, "notes_on_the_results": {"notes": ["The remaining notes are on the crystal's structure and ground state.", "Another structure of this formula, one from Alexandria in space group P4/mmm, lies 13 meV per atom below the crystal.", "The magnetic order is undecided, since the lowest states are too close to rank with confidence."]}, "run_times": {"this_property": ["Our DFT code, r²SCAN single point with Bader charges (8 atoms, 1,248 k-points, spin-polarised): 44 s on 16 vCPUs (Intel Xeon)."]}}